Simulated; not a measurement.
{"material": "amorphous SiO₂/largely crystalline HfO₂ with an oxide layer of 50% Ca and 50% U", "family": "dipole layers between amorphous silica and largely crystalline hafnia", "design": {"dopant": "U", "codopant": "Ca", "share": 50}, "added_cations_1e14_per_cm2": {"Ca": 3.63, "U": 3.63}, "method": "Learned potentials made this structure. NEP89 quenched the two films, and PET-MAD relaxed them, and then, with every mass set to 25 u, melted the middle of the stack at 5000 K, held it at 3200 K for 4.5 ps, cooled it to 1400 K in 9 ps and then to 100 K, and relaxed it. r²SCAN at 500 eV (PAW, Γ point, dipole correction) then relaxed it for up to 12 steps, towards 0.12 eV/Å. Atoms tagged 0 stayed where the potentials put them, and those tagged 2 moved as one body. The undoped stacks' and crystalline oxides' values were calculated beforehand in the DFT code, with the same PAW files. A threshold shift is the vacuum step of a blank, which is the same stack with a layer of HfO₂, less this stack's.", "check_against_measurements": "This method missed its check: for six elements, differences between mean shifts were 0.32 V off, where 0.25 was allowed and predicting no change gives 0.44. That supports a large change's direction, and not its size. The other quantities are unchecked. No measured shift was compared for Ca. No measured shift was compared for U.", "limits": "There is no silicon channel, gate metal or fixed charge, and the layer was put at the interface by hand. The potentials have no explicit long-range electrostatics. PET-MAD's energies favour large dipoles more than r²SCAN's do, so it probably exaggerates differences between layers. The slab's free faces can set its gap. The melt's height is fixed by an assumed volume for each oxide, which the added thickness mostly repeats.", "note": "This is one small glass. Its step scatters from glass to glass by 0.6 to 1.2 V, depending on the layer, so only the mean of many is a prediction. A state's shares are as the DFT code divides it among the atoms, and another division would give other shares.", "zero_of_the_shifts": "The blank only adds HfO₂ to HfO₂, which should shift nothing, yet its vacuum step lies 0.26 ± 0.05 V from that of the stack with no layer, for an unknown cause. So the zero of these shifts is unsure by about that much, and those from the blank were mostly more negative than the measured ones.", "threshold_shift_of_all_cells_V": {"mean": -0.321, "standard_error": 0.074, "cells": 124, "mean_from_the_stack_with_no_layer": -0.041}, "r2SCAN": {"vacuum_step_hafnia_less_silica_eV": -1.284, "slab_gap_eV": 1.965, "highest_filled_state_shares": {"Si": 0.0, "O": 0.92, "Hf": 0.04, "Ca": 0.01, "U": 0.03}, "lowest_empty_state_shares": {"Si": 0.0, "O": 0.1, "Hf": 0.01, "Ca": 0.0, "U": 0.89}, "threshold_shift_V": -0.19, "largest_force_left_eV_per_angstrom": 0.08, "dopants": {"Ca": {"effective_coordination_number": 5.34, "oxygen_bond_angstrom": 2.404, "share_of_its_oxygens_on_Si": 0.2, "share_of_its_oxygens_on_Hf": 0.6}, "U": {"effective_coordination_number": 4.88, "oxygen_bond_angstrom": 2.045, "share_of_its_oxygens_on_Si": 0.33, "share_of_its_oxygens_on_Hf": 0.43}}, "Si_O_Si_bridges": 41, "oxygens_on_one_Si": 15, "O_O_bonds": 0}, "structure_from_the_learned_potentials": {"cell_angstrom": [10.5, 10.5, 30.0], "elements": "Si Si O O O O O Si O O Si O O O Si O O O Si O O Si Si O O O O Si O O O O Si O Si O Si O Si O O O O O Si O Si Si Si O O Si Si O O O O O O Si O O O O O Si O Si Si O Si O O O O Hf O Hf Hf Hf O O O O O O Hf Hf Hf O O O Hf Hf Hf O O O O O Hf O O O O Hf Hf O O Hf O Hf O O O Hf Hf O O O Hf Hf O O Hf O Hf Hf O Hf O Hf O O O O O O O O O O O O Ca U O O O O O O O U O U Ca O O Ca O Ca O O U O O O", "tags": "000111010100000011001001000110110001111011011111100000000101101100010110222122122112112112122112112122221111222212121212121111222122111111112222111111111111111111111111", "positions_angstrom": [[7.484, 8.54, 6.432], [7.099, 0.85, 6.421], [1.597, 6.34, 6.09], [10.468, 9.872, 11.682], [4.111, 4.731, 14.872], [8.493, 6.992, 13.927], [4.735, 9.194, 9.099], [3.278, 10.171, 11.391], [6.748, 2.186, 5.555], [0.983, 1.67, 16.31], [2.865, 2.581, 6.557], [6.34, 3.605, 7.665], [8.898, 7.745, 6.479], [1.711, 3.65, 6.121], [1.023, 4.974, 6.732], [5.766, 0.5, 7.321], [1.402, 8.067, 12.921], [9.641, 2.555, 11.499], [5.43, 6.338, 6.196], [4.28, 2.982, 5.917], [5.21, 1.393, 12.938], [6.027, 9.98, 8.571], [9.657, 0.68, 8.251], [10.101, 4.679, 10.144], [5.428, 6.012, 7.811], [2.886, 7.628, 8.047], [1.308, 4.886, 8.334], [2.755, 9.437, 19.472], [1.473, 6.467, 10.631], [9.919, 5.189, 6.54], [6.449, 0.321, 9.893], [3.019, 5.945, 12.733], [6.574, 5.019, 8.448], [10.076, 2.051, 9.045], [5.82, 3.424, 6.124], [1.642, 2.956, 10.392], [4.415, 5.529, 13.504], [1.212, 3.805, 18.658], [1.633, 6.589, 12.277], [6.456, 7.503, 5.766], [3.37, 0.99, 10.436], [8.217, 4.401, 12.686], [7.07, 8.876, 7.98], [8.023, 1.654, 13.299], [5.661, 3.875, 11.065], [6.416, 4.918, 10.043], [8.228, 2.865, 12.259], [0.95, 9.642, 12.943], [9.295, 9.23, 10.786], [3.097, 2.569, 8.157], [2.08, 8.963, 5.961], [1.762, 10.338, 6.791], [2.645, 7.499, 6.442], [8.332, 1.097, 7.441], [2.472, 10.2, 8.235], [7.482, 9.965, 5.621], [10.321, 6.966, 8.491], [2.603, 8.967, 10.484], [4.007, 6.961, 5.753], [0.582, 5.838, 9.444], [5.295, 6.885, 13.694], [2.395, 1.121, 6.037], [9.408, 9.968, 9.334], [4.335, 3.347, 10.31], [0.201, 0.15, 7.121], [9.241, 6.435, 7.369], [7.943, 5.784, 8.061], [0.023, 3.048, 10.241], [3.154, 8.936, 8.969], [9.229, 7.614, 10.92], [3.09, 2.445, 9.791], [5.884, 4.93, 5.468], [5.557, 4.181, 22.515], [5.56, 7.681, 22.509], [8.085, 0.688, 22.709], [5.624, 7.541, 20.308], [8.082, 7.686, 22.706], [4.301, 0.681, 24.093], [0.075, 0.519, 20.367], [9.55, 4.184, 24.104], [2.831, 7.678, 22.7], [0.299, 10.17, 14.32], [6.839, 5.845, 20.909], [0.31, 0.694, 22.511], [8.389, 8.1, 16.311], [7.918, 9.663, 11.6], [4.302, 4.179, 24.098], [10.289, 3.586, 17.144], [7.68, 2.282, 18.606], [5.591, 2.433, 24.472], [0.366, 5.77, 12.902], [0.306, 4.181, 22.522], [9.551, 7.684, 24.093], [9.041, 6.145, 12.317], [8.24, 5.712, 18.914], [3.151, 2.427, 24.527], [1.553, 8.485, 16.048], [7.065, 7.489, 18.833], [0.342, 9.436, 24.455], [9.175, 5.26, 17.212], [1.719, 9.432, 22.988], [0.309, 7.68, 22.511], [2.835, 0.684, 22.702], [3.152, 9.429, 24.513], [1.524, 5.906, 20.864], [5.387, 0.778, 20.43], [5.515, 4.26, 20.371], [1.258, 0.734, 18.79], [8.401, 5.939, 24.526], [9.554, 0.685, 24.096], [5.562, 0.691, 22.513], [1.715, 2.431, 23.001], [3.454, 0.464, 19.991], [5.59, 9.432, 24.46], [9.136, 3.674, 19.323], [6.967, 5.934, 22.998], [0.312, 4.32, 20.423], [8.082, 4.184, 22.718], [3.45, 0.629, 15.634], [3.152, 5.934, 24.524], [0.413, 7.65, 20.24], [6.969, 9.436, 22.996], [1.195, 2.42, 20.86], [1.647, 8.349, 18.842], [2.642, 2.302, 19.085], [6.712, 2.396, 20.777], [4.3, 7.679, 24.088], [1.714, 5.928, 23.0], [8.404, 9.435, 24.524], [4.86, 0.022, 16.887], [0.341, 5.936, 24.472], [6.967, 2.435, 23.003], [3.302, 9.902, 17.877], [8.858, 0.935, 19.43], [6.44, 9.53, 20.756], [1.609, 9.501, 20.889], [6.664, 4.191, 18.633], [6.434, 6.202, 16.077], [4.106, 2.843, 20.354], [9.557, 5.964, 20.391], [8.403, 2.434, 24.532], [5.59, 5.933, 24.465], [0.343, 2.431, 24.475], [2.831, 4.18, 22.715], [2.674, 3.035, 15.376], [6.672, 7.773, 15.05], [2.301, 0.0, 12.64], [9.593, 9.219, 20.283], [6.855, 2.738, 11.299], [7.265, 10.292, 17.204], [8.623, 2.378, 16.852], [9.948, 10.068, 17.04], [0.773, 4.412, 15.728], [8.51, 9.088, 18.145], [4.001, 8.522, 19.991], [6.413, 0.315, 12.141], [8.693, 0.532, 15.229], [4.663, 5.828, 19.515], [6.927, 9.582, 14.199], [10.234, 6.573, 15.638], [9.681, 7.477, 18.464], [4.821, 4.945, 17.124], [5.236, 8.738, 16.25], [5.801, 1.222, 18.488], [1.477, 10.291, 16.348], [5.234, 4.584, 12.43], [4.711, 9.609, 11.851], [3.578, 2.935, 17.474]]}, "structure_after_r2SCAN": {"cell_angstrom": [10.5, 10.5, 30.0], "elements": "Si Si O O O O O Si O O Si O O O Si O O O Si O O Si Si O O O O Si O O O O Si O Si O Si O Si O O O O O Si O Si Si Si O O Si Si O O O O O O Si O O O O O Si O Si Si O Si O O O O Hf O Hf Hf Hf O O O O O O Hf Hf Hf O O O Hf Hf Hf O O O O O Hf O O O O Hf Hf O O Hf O Hf O O O Hf Hf O O O Hf Hf O O Hf O Hf Hf O Hf O Hf O O O O O O O O O O O O Ca U O O O O O O O U O U Ca O O Ca O Ca O O U O O O", "tags": "000111010100000011001001000110110001111011011111100000000101101100010110222122122112112112122112112122221111222212121212121111222122111111112222111111111111111111111111", "positions_angstrom": [[7.484, 8.54, 6.432], [7.099, 0.85, 6.421], [1.597, 6.34, 6.09], [10.508, 9.83, 11.588], [4.154, 4.878, 14.756], [8.547, 7.074, 13.719], [4.735, 9.194, 9.099], [3.299, 10.191, 11.367], [6.748, 2.186, 5.555], [1.135, 1.753, 16.03], [2.865, 2.581, 6.557], [6.34, 3.605, 7.665], [8.898, 7.745, 6.479], [1.711, 3.65, 6.121], [1.023, 4.974, 6.732], [5.766, 0.5, 7.321], [1.426, 8.061, 12.892], [9.676, 2.569, 11.502], [5.43, 6.338, 6.196], [4.28, 2.982, 5.917], [5.183, 1.483, 12.844], [6.027, 9.98, 8.571], [9.657, 0.68, 8.251], [10.107, 4.686, 10.141], [5.428, 6.012, 7.811], [2.886, 7.628, 8.047], [1.308, 4.886, 8.334], [2.919, 9.53, 19.174], [1.484, 6.5, 10.571], [9.919, 5.189, 6.54], [6.471, 0.311, 9.887], [3.076, 5.985, 12.588], [6.574, 5.019, 8.448], [10.076, 2.051, 9.045], [5.82, 3.424, 6.124], [1.659, 2.966, 10.39], [4.471, 5.619, 13.377], [1.34, 3.867, 18.342], [1.662, 6.606, 12.206], [6.456, 7.503, 5.766], [3.394, 1.004, 10.414], [8.227, 4.415, 12.667], [7.07, 8.876, 7.98], [8.006, 1.678, 13.243], [5.688, 3.872, 11.032], [6.447, 4.928, 10.04], [8.247, 2.891, 12.222], [0.967, 9.63, 12.86], [9.268, 9.23, 10.754], [3.097, 2.569, 8.157], [2.08, 8.963, 5.961], [1.762, 10.338, 6.791], [2.645, 7.499, 6.442], [8.332, 1.097, 7.441], [2.472, 10.2, 8.235], [7.482, 9.965, 5.621], [10.321, 6.966, 8.491], [2.623, 8.973, 10.488], [4.007, 6.961, 5.753], [0.581, 5.844, 9.422], [5.355, 6.973, 13.511], [2.395, 1.121, 6.037], [9.377, 9.97, 9.309], [4.355, 3.357, 10.289], [0.201, 0.15, 7.121], [9.241, 6.435, 7.369], [7.943, 5.784, 8.061], [0.041, 3.049, 10.231], [3.154, 8.936, 8.969], [9.2, 7.612, 10.816], [3.104, 2.46, 9.78], [5.884, 4.93, 5.468], [5.687, 4.24, 22.176], [5.689, 7.74, 22.17], [8.214, 0.746, 22.371], [5.777, 7.6, 19.984], [8.211, 7.745, 22.368], [4.43, 0.74, 23.754], [0.243, 0.603, 20.045], [9.68, 4.242, 23.766], [2.96, 7.737, 22.361], [0.308, 10.162, 14.221], [6.981, 5.901, 20.573], [0.44, 0.753, 22.172], [8.5, 8.271, 16.01], [7.953, 9.678, 11.63], [4.432, 4.238, 23.759], [10.465, 3.636, 16.804], [7.811, 2.323, 18.269], [5.72, 2.492, 24.134], [0.392, 5.789, 12.824], [0.436, 4.24, 22.183], [9.68, 7.743, 23.754], [9.075, 6.122, 12.172], [8.372, 5.743, 18.545], [3.281, 2.486, 24.188], [1.795, 8.572, 15.766], [7.227, 7.55, 18.514], [0.472, 9.495, 24.117], [9.349, 5.32, 16.874], [1.848, 9.491, 22.649], [0.438, 7.739, 22.172], [2.964, 0.743, 22.363], [3.281, 9.488, 24.175], [1.653, 5.959, 20.514], [5.525, 0.814, 20.107], [5.67, 4.315, 20.045], [1.428, 0.794, 18.462], [8.53, 5.998, 24.187], [9.684, 0.744, 23.757], [5.691, 0.75, 22.174], [1.844, 2.49, 22.662], [3.583, 0.558, 19.721], [5.72, 9.491, 24.121], [9.245, 3.744, 18.993], [7.096, 5.993, 22.659], [0.421, 4.38, 20.09], [8.212, 4.243, 22.38], [3.626, 0.642, 15.369], [3.282, 5.993, 24.185], [0.582, 7.69, 19.886], [7.099, 9.495, 22.658], [1.32, 2.475, 20.521], [1.845, 8.418, 18.511], [2.806, 2.387, 18.772], [6.835, 2.45, 20.432], [4.429, 7.738, 23.749], [1.844, 5.987, 22.662], [8.533, 9.494, 24.186], [5.083, 0.041, 16.577], [0.47, 5.995, 24.133], [7.096, 2.494, 22.664], [3.496, 10.024, 17.6], [9.02, 1.022, 19.138], [6.633, 9.597, 20.391], [1.751, 9.561, 20.552], [6.795, 4.242, 18.289], [6.627, 6.214, 15.852], [4.219, 2.957, 20.056], [9.695, 6.036, 20.02], [8.532, 2.493, 24.193], [5.72, 5.992, 24.126], [0.472, 2.49, 24.136], [2.96, 4.239, 22.376], [2.85, 3.069, 15.086], [6.762, 7.819, 14.87], [2.31, 0.012, 12.602], [9.762, 9.275, 19.934], [6.888, 2.739, 11.24], [7.434, 10.446, 16.973], [8.785, 2.436, 16.542], [10.124, 10.1, 16.898], [0.96, 4.478, 15.424], [8.648, 9.161, 17.934], [4.174, 8.632, 19.703], [6.41, 0.37, 12.1], [8.799, 0.535, 15.07], [4.809, 5.91, 19.207], [6.801, 9.75, 14.137], [10.423, 6.681, 15.376], [9.856, 7.547, 18.105], [4.873, 5.113, 16.915], [5.401, 8.652, 16.238], [5.876, 1.298, 18.168], [1.659, 10.358, 16.154], [5.285, 4.589, 12.393], [4.738, 9.647, 11.84], [3.714, 3.061, 17.182]]}, "run_times": ["melt and quench of 2 cells with the learned potential PET-MAD, 64 runs (168 atoms): 3,967 to 7,503 s each on 4 vCPUs (AMD EPYC).", "r²SCAN relaxation, 128 runs (168 atoms): 435 to 2,648 s each on 16 vCPUs (AMD EPYC, Intel Xeon).", "HSE06 single point, 4 runs (168 atoms): 721 to 2,052 s each on 16 vCPUs (AMD EPYC, Intel Xeon)."]}